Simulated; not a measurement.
{"formula": "PbS", "space_group": "Fm-3m", "property": "the optical frequencies, with the atoms that move in each", "method": {"name": "lattice dynamics at Γ, starting from the crystal as relaxed in revPBE", "program": "our DFT code", "run_in": "revPBE", "as_run": ["Our DFT code calculated the vibrations at Γ by perturbation theory in revPBE, for the relaxed crystal."], "by_quantity": ["highest phonon at Γ without LO–TO splitting: revPBE; negative for an imaginary frequency, though too near zero to be told from a real one"], "in_general": "The harmonic frequencies at the zone centre of the primitive cell are calculated in the ground state's own method and magnetic order, for a metal or an insulator. They leave out the longitudinal shift, anharmonicity and the rest of the zone, so they can't show that a crystal is stable. Against 15 or more crystals' measurements, r²SCAN's and HSE06's highest frequency was typically 2 or 3% off, more if soft. Our DFT code gives the force constants, or VASP the forces on displaced atoms, from which our own scripts take them. The scripts impose the crystal's symmetry and the acoustic sum rule, and find the modes."}, "notes": ["Our DFT code calculated the vibrations at Γ by perturbation theory in revPBE, for the relaxed crystal."], "caution": "Some of these results are doubtful; see the notes after them.", "structure": {"cell": {"a": 6.062}, "sites": [["Pb", "4a", 0, 0, 0], ["S", "4b", 0.5, 0.5, 0.5]], "relaxed_in": "revPBE", "starting_structure": "a measured one from the Crystallography Open Database"}, "values": {"lowest_optical_vibration_at_Γ_in_cm⁻¹": -1, "highest_vibration_at_Γ_without_the_longitudinal_shift_in_cm⁻¹": -1}, "notes_on_the_results": {"notes": ["Optical vibrations at Γ in cm⁻¹: 1i (×3). Its kinetic energy is 87% S and 13% Pb. In a polar crystal these are the transverse frequencies.", "The lowest frequency is too near zero to tell whether the crystal would distort, since for such a vibration a real one under 21 cm⁻¹ can't be told from an imaginary one.", "With an imaginary vibration, no element's frequency in step with its copies is given, nor the root mean square of all."], "on_the_method": {"caveats": ["The lowest frequency is too near zero to tell whether the crystal would distort, since for such a vibration a real one under 21 cm⁻¹ can't be told from an imaginary one."]}}, "run_times": {"this_calculation": ["Our DFT code, revPBE DFPT Γ-point phonons with their ground state, 2 runs (2 atoms): 5 s (9×9×9 k-mesh) and 14 s (14×14×14 k-mesh) on 4 vCPUs (Intel Xeon)."]}}